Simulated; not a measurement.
{"formula": "SrGa2UCl8", "space_group": "P2/m", "property": "one free layer's structure and bands, and the energy to peel it off the crystal", "method": {"name": "r²SCAN+rVV10, with HSE06 for the gap that is marked so", "program": "dft", "known_error": "Layers with moments or a Hubbard U are all but untested against measurement, and in our tests of r²SCAN+rVV10 on others its exfoliation energies lay within the wide scatter of measurements for three crystals and 35% under the one measurement for a fourth, the gaps of 11 monolayers were on average a fifth narrower than tunnelling spectra give on a substrate (which itself narrows them), and the ionisation energies of three dichalcogenides were within 0.15 eV of the usual values on a substrate, so that with the narrow gaps their affinities came out 0.4 to 0.6 eV too large, while wide-gap BN's ionisation energy was 1.5 eV too small. Those tests were all without HSE06."}, "notes": ["Energies are for each Å² that the layer has in the crystal.", "The f electrons may fill other orbitals in each run in HSE06 or with spin–orbit coupling, which isn't checked, so those gaps are less sure.", "The layer's other figures leave out spin–orbit coupling.", "The free layer keeps the order of spins that it has within the crystal, and no other was tried.", "The layer was relaxed with about 14 Å of vacuum between its images, keeping its symmetry, and wasn't tested for distortions or unstable vibrations. Its cell is converged to about 0.3% by its stress, with any steps made between relaxations in fixed cells.", "The space group and the ground state are the bulk crystal's, as are the sizes of the errors in the later notes, though their warnings about the method hold for the layer too.", "The remaining notes are on the crystal's structure and ground state.", "A partly filled 5f shell has several states in r²SCAN, and a calculation can end in one that is up to 0.1 eV per atom above the lowest, with another gap and another ranking of the magnetic orders. In our tests against measurement, r²SCAN bound uranium's fluorides and chlorides too strongly, by 0.06 to 0.24 eV per atom, and most at its highest valences.", "The ground state's moments on uranium are the spins alone, without the orbital moments that spin–orbit coupling brings. The real moments on uranium, and their order, may be quite different, or they may vanish.", "r²SCAN puts the filled 5f levels of uranium too high and the empty ones too low, so the real gap may be much wider than r²SCAN's, as it was by 1.5 to 2 eV in our tests of three dioxides.", "r²SCAN+rVV10 can choose the wrong magnetic order, or give one to a crystal that really has none."], "caution": "Some of these results are doubtful; see the notes after them.", "structure": {"free_layer": {"layer_group_in_its_standard_setting": "p2/m11", "cell": {"a": 8.486, "b": 7.872, "gamma": 90.0}, "columns": ["element", "x", "y", "height_Å", "moment_within_its_sphere_μB"], "atoms": [["Sr", 0.0, 0.0, 0.0, 0.0], ["Ga", 0.2357, 0.5, 0.0, 0.0], ["Ga", 0.7643, 0.5, 0.0, 0.0], ["U", 0.5, 0.0, 0.0, 1.86], ["Cl", 0.5, 0.7419, -1.54, -0.04], ["Cl", 0.2682, 0.1448, -1.427, -0.01], ["Cl", 0.7318, 0.1448, -1.427, -0.01], ["Cl", 0.0, 0.6697, -1.224, 0.0], ["Cl", 0.0, 0.3303, 1.224, 0.0], ["Cl", 0.2682, 0.8552, 1.427, -0.01], ["Cl", 0.7318, 0.8552, 1.427, -0.01], ["Cl", 0.5, 0.2581, 1.54, -0.04]], "relaxed_in": "r²SCAN+rVV10"}, "bulk_crystal": {"cell": {"a": 6.957, "b": 8.59, "c": 6.203, "beta": 95.05}, "sites": [["Sr", "1a", 0, 0, 0], ["Ga", "2l", 0.5, 0.2337, 0.5], ["U", "1b", 0, 0.5, 0], ["Cl", "2m", 0.2475, 0, 0.3947], ["Cl", "2n", 0.2017, 0.5, 0.3646], ["Cl", "4o", 0.2289, 0.2696, 0.8819]], "relaxed_in": "r²SCAN+rVV10", "starting_structure": "a calculated one from the Alexandria database"}}, "values": {"exfoliation_energy_meV_per_Å2": null, "layer_band_gap_eV": null, "layer_spacing_in_the_crystal_Å": 4.83, "shortest_contact_between_layers_Å": 3.17}, "ground_state": {"method": "r²SCAN+rVV10", "program": "dft", "energy_above_hull_meV_per_atom": 156, "magnetic_order": "ferromagnetic", "kind_of_order_is_decided_in_this_method": false}, "notes_on_the_results": {"notes": ["Those differ slightly, which adds to the error of any difference between the runs, and can by itself fail a check.", "The f electrons of the free layer may have filled other orbitals than in the crystal, since its gap differs from the crystal's. So the relaxed layer's figures are unreliable, and none is given as a value. Its structure is given as its runs left it.", "The layer changes its shape when it's freed, with atoms moving by up to 0.8 Å.", "The search for a better stacking stopped, since the crystal's electrons seem to fall to a lower state as soon as the layers slide. In the DFT code a slip of only 0.12 Å ended 6.7 meV per atom lower than the forces and stresses account for, so the crystal's own energy and bands may be those of a higher state. The exfoliation energy and the free layer's values may share that fault.", "The layer's gap comes out indirect, with its valence top at Γ and its conduction bottom at S, but by under 0.1 eV, too little for the method to settle.", "In HSE06, by the DFT code, at the same positions and without spin–orbit coupling, the layer's gap is 2.73 eV. The crystal's gap in HSE06 is 2.71 eV.", "In the DFT code's r²SCAN+rVV10, the layer's gap is 0.90 eV with spin–orbit coupling and 1.13 eV without. The run with the coupling was started with the spins along the layer's normal.", "The shortest contact between the crystal's layers is Ga–Cl, which may be partly a chemical bond, unlike those in the van der Waals crystals of our tests.", "The remaining notes are on the crystal's structure and ground state.", "The crystal's relaxation moved far from the starting structure.", "The magnetic order is undecided, since the lowest states are too close to rank with confidence.", "The gap depends on the order: in r²SCAN+rVV10 and on the same k-points, another state, with opposed spins and no net moment, has a gap that is 0.08 eV wider."]}, "run_times": {"this_property": ["r²SCAN+rVV10 single point, 2 runs (12 atoms, spin-polarised): 56 s (128 k-points) and 2.7 min (16 k-points, cell with vacuum) on 16 vCPUs (Intel Xeon).", "r²SCAN+rVV10 single point (12 atoms, 9 k-points, spin-polarised, cell with vacuum): 11 min on 4 vCPUs (Intel Xeon).", "r²SCAN+rVV10 relaxation in a fixed cell, 10 runs (12 atoms, 16 k-points, spin-polarised, cell with vacuum): from 5.1 min (5 steps) to 17 min (11 steps) on 16 vCPUs (Intel Xeon), summing to 97 min.", "r²SCAN+rVV10 single point (12 atoms, 128 k-points, spin-polarised): 44 s on 16 vCPUs (Intel Xeon).", "r²SCAN+rVV10 single point with band energies, 5 runs (12 atoms, 9 k-points, spin-polarised, cell with vacuum): from 4.7 min (bands at 29 k-points) to 17 min (bands at 35 k-points) on 16 vCPUs (Intel Xeon), summing to 38 min.", "HSE06 single point with band energies, 2 runs (12 atoms, 4 k-points, bands at 2 k-points, spin-polarised, cell with vacuum): 4.6 to 16 min each on 32 vCPUs.", "HSE06 single point with band energies, 2 runs (12 atoms, 24 k-points, bands at 2 k-points, spin-polarised): 4.5 to 17 min each on 16 vCPUs (Intel Xeon).", "PBEsol+U single point, 5 runs (12 atoms, spin-polarised): from 17 s (8 k-points) to 2.9 min (4 k-points, cell with vacuum) on 4 vCPUs (Intel Xeon), summing to 7.6 min.", "PBEsol+U search for the lowest filling of the orbitals, 2 runs (12 atoms, spin-polarised, light settings): 4.2 min (8 k-points) and 6.2 min (4 k-points, cell with vacuum) on 4 vCPUs (Intel Xeon).", "r²SCAN+rVV10+SOC single point with band energies, 2 runs (12 atoms, 9 k-points, cell with vacuum): 58 s (with a search for the band edges over many further k-points) and 69 s (bands at 15 k-points) on 16 vCPUs (Intel Xeon).", "Together these used 56 vCPU-hours."]}}